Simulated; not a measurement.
{"formula": "Ba2Pt5Si4", "space_group": "C2/m", "property": "electric field gradients and quadrupole couplings", "method": {"name": "r²SCAN", "program": "dft", "known_error": "These runs use's own PAW data, which differ from the ground state's."}, "notes": ["The gradients are for atoms at rest. Vzz is the tensor's principal value of largest size. A coupling is the size of eQVzz/h, for the isotope's tabulated quadrupole moment Q (Stone, IAEA, INDC(NDS)-0833, 2021). A site's number counts its element's sites in the structure's order.", "Spin–orbit coupling is left out, which can move the gradients at and beside Pt. In our tests it moved some heavy elements' by next to nothing, and Bi's in Bi₂Se₃ by over half."], "caution": "Some of these results are doubtful; see the notes after them.", "values": {"sites": {"Ba": {"Vzz_1e21_V_per_m2": 9.77, "asymmetry": 0.31, "isotope": "137Ba", "quadrupole_coupling_size_MHz": 55.7, "highest_NQR_line_MHz": 28.3}, "Pt1": {"Vzz_1e21_V_per_m2": 26.0, "asymmetry": 0.8, "Vzz_axis": "along b"}, "Pt2": {"Vzz_1e21_V_per_m2": 25.5, "asymmetry": 0.73, "Vzz_axis": "at 81° to its shortest bond (to Si)"}, "Si1": {"Vzz_1e21_V_per_m2": -3.23, "asymmetry": 0.5}, "Si2": {"Vzz_1e21_V_per_m2": -3.7, "asymmetry": 0.45}}}, "structure": {"cell": {"a": 10.599, "b": 7.079, "c": 7.521, "beta": 124.65}, "sites": [["Ba", "4i", 0.4216, 0, 0.1515], ["Pt", "2a", 0, 0, 0], ["Pt", "8j", 0.1665, 0.1991, 0.5858], ["Si", "4i", 0.0495, 0, 0.7194], ["Si", "4i", 0.2243, 0, 0.3639]], "relaxed_in": "r²SCAN", "starting_structure": "a calculated one from the Alexandria database"}, "ground_state": {"method": "r²SCAN", "program": "dft", "energy_above_hull_meV_per_atom": 101, "magnetic_order": "none"}, "notes_on_the_results": {"notes": ["By Löwdin's projections in the DFT code, Pt1's d orbitals hold 9.05 electrons, and dxy + dx²−y² − (dxz + dyz)/2 − dz² is −0.31, with z along the axis of Vzz; Pt2's d orbitals hold 9.02 electrons, and dxy + dx²−y² − (dxz + dyz)/2 − dz² is −0.16, with z along the axis of Vzz. These counts move charge from anions to cations, so they compare only between sites with like neighbours, and to about 0.03 electron. A positive imbalance makes Vzz more positive, but uneven p orbitals, which aren't counted, often outweigh it.", "The gradient at Pt1 and Pt2 is what is left of large parts that cancel.", "At Ba, Si1 and Si2, a coarser mesh of k-points may change the gradient by up to a quarter, or by 0.04 × 10²¹ V/m² where it is small.", "We haven't compared a gradient at Pt1 and Pt2 with measurement, so the known error doesn't cover it."]}, "run_times": {"this_property": ["r²SCAN single point with electric field gradients (11 atoms, 810 k-points): 2.6 min on 4 vCPUs (Intel Xeon).", "r²SCAN single point with electric field gradients on a coarser k-mesh as a check (11 atoms, 392 k-points): 90 s on 4 vCPUs (Intel Xeon).", "r²SCAN single point (11 atoms, 392 k-points): 24 s on 16 vCPUs (Intel Xeon).", "Together these used 23 vCPU-minutes."]}}